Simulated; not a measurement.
{"formula": "CaRuCu", "space_group": "Imma", "property": "optical response and colour of a metal", "method": {"name": "r²SCAN", "program": "dft", "known_error": "In our tests on 21 metals, its reflectance near 633 nm missed the measured one by 4 percentage points in the median, but by 19 to 28 in copper, TiN and AuAl₂, and in an earlier test by 38 in VN."}, "notes": ["The spectrum is that of independent particles, without local fields or spin–orbit coupling. The free electrons' damping isn't calculated, but taken as 0.1 eV. The transitions between bands are smeared by 0.1 eV, and their lifetimes, which would smooth peaks and dips, are left out.", "A reflectance is a flat surface's at normal incidence, and the colour is that of its mirror reflection in daylight. They and ε are means over polarisations. The film is free-standing and has that mean ε, and the sunlight is AM1.5G. The sphere is far smaller than the wavelength, and a value for a range is a mean over photon energy.", "r²SCAN puts the filled d bands of Cu too high, so any transitions from them begin too low, in a true metal by some tenths of an eV.", "The lowest plasmon is taken as the first energy at which ε₁ rises through zero with an ε₂ under 2, or under 5 if that zero is sharp. The strongest peak of energy loss can lie far higher. Over 8 eV ε₁ often grazes zero, so the plasmon can be many eV wide, and another zero could have counted. Its energy hasn't been tested against measurement."], "structure": {"cell": {"a": 4.948, "b": 5.373, "c": 7.721}, "sites": [["Ca", "4e", 0, 0.25, 0.6184], ["Ru", "4c", 0.25, 0.25, 0.25], ["Cu", "4a", 0, 0, 0]], "relaxed_in": "r²SCAN", "starting_structure": "a calculated one from the Alexandria database"}, "values": {"unscreened_plasma_energy_of_free_electrons_eV": 5.02, "least_unscreened_plasma_energy_over_polarisations_eV": 2.83, "polarisation_of_plasmon_and_onset": "along a", "lowest_plasmon_eV": 11.46, "interband_onset_eV": null, "reflectance_percent": {"450 nm": 59, "550 nm": 59, "633 nm": 60, "650 nm": 61}, "permittivity_at_633_nm": {"ε1": -4.6, "ε2": 22}, "interband_ε2": {"0.5 eV": 13, "0.75 eV": 21, "1 eV": 24, "1.25 eV": 33, "1.5 eV": 30, "2 eV": 21, "3 eV": 12, "5 eV": 5.4}, "plasmonic_quality_−ε1/ε2_at_633_nm": 0.21, "colour_CIELAB": {"L*": 82, "a*": 0, "b*": 1, "C*": 1}, "sunlight_absorbed_by_an_opaque_piece_percent": 39, "daylight_through_a_10_nm_film_percent": 23, "width_of_hyperbolic_range_eV": 0.0, "absorption_of_a_small_sphere_in_water_um2_per_um3": {"400 to 700 nm": 16, "700 to 1350 nm": 4.1}, "mean_interband_ε2_from_800_to_2500_nm": 25}, "ground_state": {"method": "r²SCAN", "program": "dft", "energy_above_hull_meV_per_atom": 4, "magnetic_order": "none"}, "notes_on_the_results": {"notes": ["The free electrons' plasma energy is 5.02 eV (7.2 along a, 2.8 along b and 4.0 along c). The plasmon is given for light polarised along a, where the crystal conducts best. With the transitions between bands, the lowest plasmon lies at 11.46 eV, where that polarisation's ε₁ rises through zero and ε₂, with the free electrons' part, is 1.2.", "Up to 8 eV, the mean ε₂ of the transitions between bands has a local peak of 35 at 1.4 eV. For light polarised along a, the ε₂ of the transitions between bands is already over 1 at 0.3 eV, the lowest energy that is looked at, so no onset is given. A clear window, in which it stays under 1 just above the plasmon, is looked for only where the plasmon lies under 5 eV.", "At 633 nm, by axis, ε is −13 + 20i along a, 5.6 + 20i along b and −6.2 + 25i along c. Depending on the polarisation, it reflects 69% along a, 50% along b and 62% along c, a contrast of 18 points by the unrounded values.", "The absorption of a small sphere of it in water has no strong, clear peak between 0.5 and 5 eV, but rises to 96 μm² per μm³ by 5 eV. The sphere's plasmon needs ε₁ near −3.5 and a small ε₂.", "From 0.52 eV to 2.82 eV, ε₁ is negative for one polarisation and positive for another. But to count as hyperbolic it has to be larger in size than ε₂ in both, and no such range is 0.05 eV wide. Within that stretch it comes nearest at 0.73 eV, where ε is −67 + 31i along a, 17 + 18i along b and 13 + 28i along c."]}, "run_times": {"this_property": ["r²SCAN single point with independent-particle optics (6 atoms, 576 k-points, 288-point k-mesh for the optics, 97 bands, k·p interpolation between the k-points): 2.0 min on 4 vCPUs (Intel Xeon)."]}}